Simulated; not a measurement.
{"material": "amorphous SiO₂/largely crystalline HfO₂ with an oxide layer of 75% Ga and 25% Y", "family": "dipole layers between amorphous silica and largely crystalline hafnia", "design": {"dopant": "Ga", "codopant": "Y", "share": 25}, "added_cations_1e14_per_cm2": {"Ga": 5.44, "Y": 1.81}, "method": "Learned potentials made this structure. NEP89 quenched the two films, and PET-MAD relaxed them, and then, with every mass set to 25 u, melted the middle of the stack at 5000 K, held it at 3200 K for 4.5 ps, cooled it to 1400 K in 9 ps and then to 100 K, and relaxed it. r²SCAN at 500 eV (PAW, Γ point, dipole correction) then relaxed it for up to 12 steps, towards 0.12 eV/Å. Atoms tagged 0 stayed where the potentials put them, and those tagged 2 moved as one body. The undoped stacks' and crystalline oxides' values were calculated beforehand in the DFT code, with the same PAW files. A threshold shift is the vacuum step of a blank, which is the same stack with a layer of HfO₂, less this stack's.", "check_against_measurements": "This method missed its check: for six elements, differences between mean shifts were 0.32 V off, where 0.25 was allowed and predicting no change gives 0.44. That supports a large change's direction, and not its size. The other quantities are unchecked. No measured shift was compared for Ga. Measured with Y alone, in other stacks: −0.14 V for 0.1 nm of its oxide, and −0.22 V for 0.7 nm (Zheng et al., IEEE Transactions on Electron Devices, 2022).", "limits": "There is no silicon channel, gate metal or fixed charge, and the layer was put at the interface by hand. The potentials have no explicit long-range electrostatics. PET-MAD's energies favour large dipoles more than r²SCAN's do, so it probably exaggerates differences between layers. The slab's free faces can set its gap. The melt's height is fixed by an assumed volume for each oxide, which the added thickness mostly repeats.", "note": "This is one small glass. Its step scatters from glass to glass by 0.6 to 1.2 V, depending on the layer, so only the mean of many is a prediction. A state's shares are as the DFT code divides it among the atoms, and another division would give other shares.", "zero_of_the_shifts": "The blank only adds HfO₂ to HfO₂, which should shift nothing, yet its vacuum step lies 0.26 ± 0.05 V from that of the stack with no layer, for an unknown cause. So the zero of these shifts is unsure by about that much, and those from the blank were mostly more negative than the measured ones. This layer's mean shift is negative from the blank and positive from the stack with no layer, so the calculation doesn't show which way it moves a threshold.", "threshold_shift_of_all_cells_V": {"mean": -0.03, "standard_error": 0.063, "cells": 128, "mean_from_the_stack_with_no_layer": 0.234}, "r2SCAN": {"vacuum_step_hafnia_less_silica_eV": -1.899, "slab_gap_eV": 3.886, "highest_filled_state_shares": {"O": 0.94, "Si": 0.02, "Hf": 0.0, "Ga": 0.02, "Y": 0.01}, "lowest_empty_state_shares": {"O": 0.48, "Si": 0.01, "Hf": 0.41, "Ga": 0.07, "Y": 0.03}, "threshold_shift_V": 0.339, "largest_force_left_eV_per_angstrom": 0.208, "dopants": {"Ga": {"effective_coordination_number": 3.98, "oxygen_bond_angstrom": 1.849, "share_of_its_oxygens_on_Si": 0.3, "share_of_its_oxygens_on_Hf": 0.65}, "Y": {"effective_coordination_number": 4.88, "oxygen_bond_angstrom": 2.286, "share_of_its_oxygens_on_Si": 0.55, "share_of_its_oxygens_on_Hf": 0.64}}, "Si_O_Si_bridges": 39, "oxygens_on_one_Si": 18, "O_O_bonds": 0}, "structure_from_the_learned_potentials": {"cell_angstrom": [10.5, 10.5, 28.0], "elements": "O O Si O O O O Si Si O O Si O O O Si O O Si Si Si O O Si O O O Si O O Si Si O O O O O Si Si O O O Si Si O O Si O O Si O O O O O O O O O Si O Si Si O O O O Si Si O O Si O Hf O Hf O Hf Hf O O Hf Hf O O O O Hf O O O O O O O Hf O Hf O Hf O Hf O O Hf O O Hf O O O Hf O Hf O O O O O Hf O O O Hf O O O O Hf Hf O Hf Hf Hf O O O Hf O O O O O Hf O Ga O O Ga Y O O O O O Ga Ga O Ga Ga Y O O O", "tags": "01110100010100111001001000001100110001001010111011101010000110101111011111221112112122221122211211111212211122222222111112111212122112122221122211111111111111111111", "positions_angstrom": [[2.293, 9.936, 7.027], [10.446, 1.675, 12.012], [9.435, 2.678, 11.197], [2.66, 5.054, 10.855], [10.026, 10.475, 7.232], [9.633, 8.622, 10.446], [7.614, 9.796, 5.924], [3.198, 8.731, 6.433], [0.568, 2.601, 8.5], [4.094, 2.003, 12.513], [9.346, 1.275, 5.136], [4.014, 1.56, 10.963], [1.461, 1.271, 8.508], [9.196, 4.045, 5.267], [6.45, 9.229, 15.528], [6.468, 6.552, 9.593], [6.73, 1.647, 14.176], [6.15, 9.936, 8.079], [1.002, 10.329, 7.927], [7.134, 2.818, 13.173], [3.392, 6.002, 7.309], [3.493, 7.612, 7.586], [8.287, 3.789, 13.846], [0.441, 7.893, 5.633], [5.853, 1.203, 6.118], [0.282, 7.858, 7.274], [1.754, 5.787, 7.376], [6.083, 5.442, 6.575], [7.341, 5.454, 10.456], [5.263, 0.614, 10.498], [0.398, 6.431, 8.085], [9.341, 2.633, 6.056], [5.085, 6.662, 10.394], [3.908, 2.891, 10.06], [2.081, 8.043, 5.361], [0.166, 2.857, 6.958], [4.703, 9.292, 5.951], [3.022, 4.134, 9.568], [6.062, 10.117, 6.463], [10.09, 9.16, 5.051], [4.378, 0.269, 14.859], [6.029, 2.026, 8.578], [2.158, 5.691, 12.258], [9.2, 10.286, 5.827], [1.3, 9.422, 9.279], [1.544, 3.738, 9.047], [2.124, 9.691, 10.655], [9.614, 5.577, 7.489], [2.67, 0.708, 10.761], [6.507, 3.671, 17.533], [9.799, 2.575, 9.614], [6.267, 6.156, 8.018], [9.581, 4.784, 15.905], [4.55, 5.86, 6.108], [1.186, 6.966, 11.927], [10.116, 6.56, 5.121], [7.469, 5.895, 5.801], [5.995, 3.833, 6.579], [8.076, 2.392, 7.036], [6.322, 0.556, 9.267], [9.823, 10.231, 13.771], [9.087, 5.544, 5.912], [0.44, 0.336, 12.774], [3.85, 4.76, 8.279], [3.562, 6.187, 12.976], [9.216, 6.829, 12.145], [7.784, 0.084, 9.837], [10.342, 7.272, 11.031], [6.465, 2.39, 7.061], [0.994, 9.683, 11.841], [0.229, 6.452, 9.667], [8.07, 9.105, 10.511], [9.971, 1.906, 19.138], [10.014, 3.375, 17.614], [4.742, 0.485, 20.939], [8.234, 1.747, 22.518], [10.075, 9.841, 19.137], [9.346, 8.426, 17.789], [1.197, 0.669, 18.749], [6.48, 2.898, 22.947], [6.057, 4.485, 18.878], [10.281, 3.93, 14.142], [9.981, 4.332, 21.416], [3.586, 8.107, 15.747], [4.742, 5.734, 20.934], [9.988, 0.456, 22.892], [1.231, 0.49, 20.935], [4.736, 6.994, 22.515], [3.258, 8.658, 11.017], [4.973, 10.222, 17.494], [9.99, 8.147, 22.945], [8.238, 8.463, 21.132], [4.739, 8.461, 21.127], [6.531, 4.616, 16.167], [10.361, 2.208, 14.855], [4.735, 1.747, 22.518], [9.65, 9.207, 16.035], [4.481, 5.811, 18.695], [1.628, 9.91, 17.064], [7.949, 5.324, 12.299], [0.56, 1.652, 17.065], [1.232, 1.747, 22.517], [3.021, 10.069, 19.285], [1.231, 3.214, 21.125], [1.234, 6.998, 22.512], [7.892, 0.726, 16.817], [1.486, 4.705, 13.371], [1.259, 5.678, 18.823], [6.491, 0.456, 22.89], [4.734, 3.208, 21.123], [2.984, 5.705, 22.877], [9.987, 9.584, 21.419], [8.23, 5.74, 20.935], [2.983, 4.328, 21.413], [8.232, 3.213, 21.127], [1.226, 5.738, 20.932], [7.261, 7.971, 9.676], [3.355, 3.016, 15.167], [7.556, 9.318, 18.618], [3.3, 8.738, 17.575], [5.146, 7.617, 18.052], [2.985, 8.145, 22.943], [1.661, 0.603, 13.931], [4.596, 1.082, 18.898], [2.916, 2.033, 18.266], [6.485, 5.705, 22.891], [7.868, 7.189, 16.96], [6.485, 8.146, 22.949], [0.324, 0.296, 15.587], [6.49, 9.58, 21.421], [8.242, 0.489, 20.936], [8.215, 0.915, 18.812], [6.165, 0.838, 15.903], [6.483, 4.332, 21.418], [10.125, 4.532, 19.235], [9.982, 2.898, 22.945], [2.985, 0.455, 22.886], [8.236, 6.994, 22.519], [2.984, 2.896, 22.943], [5.481, 2.413, 17.141], [1.337, 4.304, 17.252], [1.237, 8.464, 21.121], [9.981, 5.706, 22.887], [2.988, 9.58, 21.418], [6.452, 1.516, 19.371], [4.414, 7.532, 11.809], [7.852, 2.422, 11.717], [4.043, 4.954, 16.888], [6.507, 8.527, 17.307], [8.081, 8.628, 13.917], [2.996, 4.59, 19.352], [9.707, 4.162, 11.875], [6.065, 4.063, 13.007], [7.646, 9.246, 12.04], [2.776, 7.113, 18.618], [3.313, 1.517, 14.048], [4.682, 8.954, 14.612], [0.144, 7.076, 18.047], [2.951, 3.424, 16.998], [7.983, 5.723, 15.796], [4.601, 4.825, 14.592], [5.411, 8.18, 13.195], [7.631, 6.416, 14.119], [8.008, 3.121, 17.778]]}, "structure_after_r2SCAN": {"cell_angstrom": [10.5, 10.5, 28.0], "elements": "O O Si O O O O Si Si O O Si O O O Si O O Si Si Si O O Si O O O Si O O Si Si O O O O O Si Si O O O Si Si O O Si O O Si O O O O O O O O O Si O Si Si O O O O Si Si O O Si O Hf O Hf O Hf Hf O O Hf Hf O O O O Hf O O O O O O O Hf O Hf O Hf O Hf O O Hf O O Hf O O O Hf O Hf O O O O O Hf O O O Hf O O O O Hf Hf O Hf Hf Hf O O O Hf O O O O O Hf O Ga O O Ga Y O O O O O Ga Ga O Ga Ga Y O O O", "tags": "01110100010100111001001000001100110001001010111011101010000110101111011111221112112122221122211211111212211122222222111112111212122112122221122211111111111111111111", "positions_angstrom": [[2.293, 9.936, 7.027], [10.522, 1.921, 12.133], [9.474, 2.748, 11.137], [2.65, 5.08, 10.801], [10.026, 10.475, 7.232], [9.625, 8.574, 10.348], [7.614, 9.796, 5.924], [3.198, 8.731, 6.433], [0.568, 2.601, 8.5], [4.137, 1.976, 12.476], [9.346, 1.275, 5.136], [4.042, 1.558, 10.929], [1.461, 1.271, 8.508], [9.196, 4.045, 5.267], [6.719, 9.066, 15.289], [6.41, 6.592, 9.57], [6.883, 1.565, 13.999], [6.15, 9.936, 8.079], [1.002, 10.329, 7.927], [7.195, 2.774, 13.023], [3.392, 6.002, 7.309], [3.493, 7.612, 7.586], [8.351, 3.735, 13.691], [0.441, 7.893, 5.633], [5.853, 1.203, 6.118], [0.282, 7.858, 7.274], [1.754, 5.787, 7.376], [6.083, 5.442, 6.575], [7.285, 5.505, 10.426], [5.285, 0.598, 10.482], [0.398, 6.431, 8.085], [9.341, 2.633, 6.056], [4.957, 6.636, 10.23], [3.921, 2.899, 10.048], [2.081, 8.043, 5.361], [0.166, 2.857, 6.958], [4.703, 9.292, 5.951], [3.026, 4.132, 9.551], [6.062, 10.117, 6.463], [10.09, 9.16, 5.051], [4.64, 0.144, 14.683], [6.029, 2.026, 8.578], [2.17, 5.699, 12.207], [9.2, 10.286, 5.827], [1.3, 9.41, 9.26], [1.545, 3.729, 9.049], [2.099, 9.731, 10.633], [9.614, 5.577, 7.489], [2.684, 0.728, 10.72], [6.767, 3.438, 17.288], [9.815, 2.525, 9.585], [6.267, 6.156, 8.018], [9.758, 4.824, 15.654], [4.55, 5.86, 6.108], [1.173, 6.97, 11.914], [10.116, 6.56, 5.121], [7.469, 5.895, 5.801], [5.995, 3.833, 6.579], [8.076, 2.392, 7.036], [6.342, 0.558, 9.252], [9.806, 10.39, 13.687], [9.087, 5.544, 5.912], [0.487, 0.473, 12.756], [3.85, 4.76, 8.279], [3.58, 6.187, 12.898], [9.214, 6.869, 12.134], [7.818, 0.104, 9.784], [10.34, 7.262, 10.992], [6.465, 2.39, 7.061], [0.901, 9.823, 11.755], [0.232, 6.406, 9.664], [8.088, 9.142, 10.498], [10.268, 1.696, 18.781], [10.292, 3.12, 17.211], [5.006, 0.246, 20.614], [8.498, 1.507, 22.193], [10.26, 9.671, 18.834], [9.509, 8.216, 17.529], [1.487, 0.435, 18.456], [6.744, 2.658, 22.622], [6.294, 4.243, 18.628], [10.337, 3.835, 13.986], [10.244, 4.093, 21.09], [3.901, 7.906, 15.477], [5.005, 5.495, 20.608], [10.251, 0.217, 22.567], [1.494, 0.251, 20.609], [5.0, 6.755, 22.19], [3.187, 8.687, 11.076], [5.267, 10.001, 17.201], [10.253, 7.908, 22.62], [8.501, 8.223, 20.807], [5.002, 8.222, 20.801], [6.724, 4.413, 15.968], [10.242, 2.267, 15.051], [4.998, 1.508, 22.193], [9.877, 8.776, 15.683], [4.714, 5.61, 18.422], [1.713, 9.61, 16.858], [7.936, 5.321, 12.232], [1.059, 1.502, 16.796], [1.495, 1.508, 22.192], [3.301, 9.83, 18.97], [1.495, 2.975, 20.8], [1.497, 6.758, 22.187], [8.49, 0.457, 16.448], [1.546, 4.654, 13.277], [1.436, 5.466, 18.521], [6.754, 0.217, 22.564], [4.998, 2.969, 20.798], [3.247, 5.466, 22.552], [10.25, 9.345, 21.093], [8.493, 5.501, 20.61], [3.246, 4.088, 21.088], [8.495, 2.974, 20.802], [1.489, 5.498, 20.607], [7.166, 8.024, 9.755], [3.526, 2.883, 15.032], [7.735, 9.196, 18.368], [3.45, 8.514, 17.272], [5.315, 7.446, 17.862], [3.248, 7.905, 22.618], [1.665, 0.672, 13.922], [4.888, 0.858, 18.599], [3.223, 1.849, 18.079], [6.748, 5.466, 22.566], [7.975, 7.016, 16.828], [6.748, 7.907, 22.623], [0.14, 0.184, 15.535], [6.753, 9.341, 21.096], [8.506, 0.25, 20.611], [8.511, 0.738, 18.553], [6.508, 0.625, 15.658], [6.746, 4.092, 21.092], [10.368, 4.264, 18.911], [10.245, 2.659, 22.62], [3.248, 0.216, 22.56], [8.499, 6.755, 22.194], [3.247, 2.657, 22.618], [5.779, 2.154, 16.873], [1.544, 4.178, 16.902], [1.5, 8.225, 20.796], [10.244, 5.467, 22.562], [3.251, 9.341, 21.093], [6.728, 1.324, 19.08], [4.389, 7.5, 11.679], [7.912, 2.407, 11.574], [4.255, 4.782, 16.647], [6.644, 8.379, 17.106], [8.392, 8.451, 13.767], [3.216, 4.38, 19.035], [9.708, 4.264, 11.717], [6.116, 3.995, 12.862], [7.82, 9.376, 12.044], [2.954, 6.871, 18.248], [3.433, 1.362, 14.006], [4.949, 8.833, 14.357], [0.243, 6.916, 18.05], [3.147, 3.249, 16.832], [8.087, 5.6, 15.633], [4.638, 4.738, 14.411], [5.587, 8.088, 12.893], [7.58, 6.33, 14.02], [8.263, 2.858, 17.479]]}, "run_times": ["melt and quench of 2 cells with the learned potential PET-MAD, 64 runs (164 atoms): 2,656 to 9,174 s each on 4 vCPUs (AMD EPYC, Intel Xeon).", "r²SCAN relaxation, 128 runs (164 atoms): 116 to 869 s each on 16 vCPUs (AMD EPYC, Intel Xeon).", "HSE06 single point, 4 runs (164 atoms): 796 to 1,583 s each on 16 vCPUs (Intel Xeon)."]}